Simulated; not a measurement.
{"formula": "BeZrTe", "space_group": "Cmmm", "property": "optical response and colour of a metal", "method": {"name": "r²SCAN+rVV10", "program": "dft", "known_error": "In our tests on 21 metals, its reflectance near 633 nm missed the measured one by 4 percentage points in the median, but by 19 to 28 in copper, TiN and AuAl₂, and in an earlier test by 38 in VN."}, "notes": ["The spectrum is that of independent particles, without local fields or spin–orbit coupling. The free electrons' damping isn't calculated, but taken as 0.1 eV. The transitions between bands are smeared by 0.1 eV, and their lifetimes, which would smooth peaks and dips, are left out.", "A reflectance is a flat surface's at normal incidence, and the colour is that of its mirror reflection in daylight. They and ε are means over polarisations. The film is free-standing and has that mean ε, and the sunlight is AM1.5G. The sphere is far smaller than the wavelength, and a value for a range is a mean over photon energy.", "Local fields would change ε most for light polarised perpendicular to its layers.", "The lowest plasmon is taken as the first energy at which ε₁ rises through zero with an ε₂ under 2, or under 5 if that zero is sharp. The strongest peak of energy loss can lie far higher. Over 8 eV ε₁ often grazes zero, so the plasmon can be many eV wide, and another zero could have counted. Its energy hasn't been tested against measurement."], "caution": "The crystal's structure or ground state is in some doubt; see the notes after the results.", "values": {"unscreened_plasma_energy_of_free_electrons_eV": 3.1, "least_unscreened_plasma_energy_over_polarisations_eV": 1.09, "polarisation_of_plasmon_and_onset": "along a", "lowest_plasmon_eV": 17.16, "interband_onset_eV": null, "reflectance_percent": {"450 nm": 35, "550 nm": 37, "633 nm": 37, "650 nm": 36}, "permittivity_at_633_nm": {"ε1": 8.8, "ε2": 10}, "interband_ε2": {"0.5 eV": 2.9, "0.75 eV": 6.2, "1 eV": 13, "1.25 eV": 9.9, "1.5 eV": 7.4, "2 eV": 10, "3 eV": 9.6, "5 eV": 10}, "colour_CIELAB": {"L*": 67, "a*": 0, "b*": 2, "C*": 2}, "sunlight_absorbed_by_an_opaque_piece_percent": 60, "daylight_through_a_10_nm_film_percent": 39, "width_of_hyperbolic_range_eV": 0.29, "absorption_of_a_small_sphere_in_water_um2_per_um3": {"400 to 700 nm": 13, "700 to 1350 nm": 7.6}, "mean_interband_ε2_from_800_to_2500_nm": 8.5}, "structure": {"cell": {"a": 3.73, "b": 19.313, "c": 3.72}, "sites": [["Be", "4i", 0, 0.2243, 0], ["Zr", "4j", 0, 0.3223, 0.5], ["Te", "4i", 0, 0.1004, 0]], "relaxed_in": "r²SCAN+rVV10", "starting_structure": "a calculated one from the Alexandria database"}, "ground_state": {"method": "r²SCAN+rVV10", "program": "dft", "energy_above_hull_meV_per_atom": 37, "magnetic_order": "none"}, "notes_on_the_results": {"notes": ["The free electrons' plasma energy is 3.10 eV (4.0 along a, 1.1 along b and 3.4 along c). The plasmon is given for light polarised along a, where the crystal conducts best. That polarisation's ε₁ first rises through zero at 0.88 eV, but with an ε₂ of 17 that is too damped to count as a plasmon. The lowest zero that is sharp, or has little loss, is the plasmon at 17.16 eV. By axis, the lowest plasmons are: none under 8 eV (a zero at 0.88 eV is too damped) along a, none under 8 eV (a zero at 0.30 eV is too damped) along b and 7.52 eV (a zero at 0.75 eV is too damped) along c.", "Up to 8 eV, the mean ε₂ of the transitions between bands has local peaks of 13 at 1.1 eV, 11 at 2.2 eV and 10 at 5.0 eV. For light polarised along a, the ε₂ of the transitions between bands is already over 1 at 0.3 eV, the lowest energy that is looked at, so no onset is given. A clear window, in which it stays under 1 just above the plasmon, is looked for only where the plasmon lies under 5 eV.", "At 633 nm, by axis, ε is 5.7 + 7.5i along a, 15 + 12i along b and 5.2 + 10i along c. Depending on the polarisation, it reflects 31% along a, 43% along b and 36% along c, a contrast of 11 points by the unrounded values.", "Between 0.5 and 5 eV, a small sphere of it in water absorbs with its most prominent peak at 1.45 eV, where its cross-section for each volume is 11 μm² per μm³ and ε is −1.1 + 7.6i for the polarisation that absorbs most. By 5 eV that cross-section has risen further, to 43. The sphere's plasmon needs ε₁ near −3.5 and a small ε₂.", "From 0.38 eV to 0.67 eV the crystal is hyperbolic: ε₁ is negative for one polarisation and positive for another, and in both larger in size than ε₂. The loss matters least at 0.48 eV, where ε is −48 + 17i along a, 9.4 + 3.3i along b and −38 + 13i along c. Its lower end is set by the positive ε₁, and just beyond it ε is 5.0 + 5.3i along b. Its upper end is set by the negative ε₁, and just beyond it ε is −12 + 13i along a.", "The remaining notes are on the crystal's structure and ground state.", "Another structure of this formula, one built by analogy with a form of BeHfTe, in space group Cmcm, lies 27 meV per atom below the crystal."]}, "run_times": {"this_property": ["r²SCAN+rVV10 single point with independent-particle optics (6 atoms, 480 k-points, 80 bands, k·p interpolation between the k-points): 83 s on 4 vCPUs (Intel Xeon)."]}}